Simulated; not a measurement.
{"material": "amorphous La₀.₆Hf₀.₄O₁.₇ on 4H-SiC", "family": "amorphous insulators on GaN and silicon carbide", "design": {"channel": "4H-SiC", "host": "La", "guest": "Hf", "share": 0.4, "nitrogen": 0}, "what": "one periodic stack of amorphous La₀.₆Hf₀.₄O₁.₇ and 4H-SiC(0001), with two interfaces", "formula": "Hf13La20C120H24O68Si120", "method": "Quenched from the melt with the learned potential PET-MAD, and partly relaxed in r²SCAN with the channel's inner planes held. The barriers use this stack's line-up, HSE06 edges for the channel, and dielectric-dependent PBE0 edges for the vibrating glass. The channel is two mirrored halves, whose backs are capped with hydrogen and face each other across a gap.", "check_against_measurements": {"summary": "Barriers for holes were compared with 18 photoemission values from three groups, mostly of simple oxides on GaN. A change of insulator within one group's values was 0.63 eV off, against 1.03 eV for predicting no change, but among the metal oxides alone it was hardly better than predicting no change. Barriers for electrons failed the same check (1.6 eV off, no better than no change), and oxynitrides, the interface's own dipole and the other properties are unchecked.", "properties": {"barrier for holes": {"bar": "missed, with an error in a change of 0.63 eV, where 0.5 was allowed and predicting no change gives 1.03", "least_change_taken_as_resolved": "0.65 eV"}}, "failed": {"barrier for electrons": "an error in a change of 1.63 eV, against a bar of 0.50 and 1.60 for predicting no change"}}, "known_limit": "Against 12 measured cases on GaN and SiC, ten of this method's conduction edges were within about 0.8 eV, as often high as low. MgO's was about 3 eV too low, and that of an oxide of Al and Ti 1.5 eV too high. So a change in the barrier for electrons between insulators was no better than predicting none.", "caveats": ["By our own rule, a cell is partly crystallised if its cations' strongest Bragg peak is over half a perfect crystal's. Glassy ones have 0.15 to 0.4 of it, and some lie between.", "The hybrid's gaps of these glasses can miss those of real films by about 2 eV either way. Silica's is 9.9 eV against a measured 8.9 (Afanas'ev and Stesmans, 2000), and MgO's barriers on GaN are 2.3 eV for holes and 0.1 for electrons, against a measured 1.2 and 2.8 (Supardan and colleagues, 2019)."], "quench_ps": 13.8, "partly_crystallised": false, "strongest_bragg_peak_of_the_cations": 0.443, "barriers_ev": {"electrons": 0.785, "holes": 1.746}, "r2scan_gap_at_one_k_point_ev": 1.821, "largest_force_left_ev_angstrom": 0.094, "structure_from_learned_potential": {"lattice_angstrom": [[9.228, 5.328, 0.0], [-9.228, 5.328, 0.0], [0.0, 0.0, 45.259]], "sites_fractional": [["Si", 0.9993, 0.4978, 0.608], ["Si", 0.1713, 0.8346, 0.6085], ["Si", 0.0018, 0.9997, 0.6068], ["Si", 0.1699, 0.3323, 0.6059], ["Si", 0.3333, 0.6689, 0.6067], ["Si", 0.3318, 0.1646, 0.6002], ["Si", 0.4981, 0.503, 0.6042], ["Si", 0.6673, 0.8334, 0.6062], ["Si", 0.5052, 0.0066, 0.6048], ["Si", 0.661, 0.3339, 0.6058], ["Si", 0.835, 0.6662, 0.6062], ["Si", 0.8335, 0.1686, 0.6055], ["C", 0.1653, 0.6659, 0.5929], ["C", 0.3345, 0.9989, 0.5909], ["C", 0.1647, 0.1653, 0.5907], ["C", 0.3324, 0.502, 0.5914], ["C", 0.5014, 0.8351, 0.5922], ["C", 0.498, 0.336, 0.5905], ["C", 0.6682, 0.6675, 0.5916], ["C", 0.8338, 1.0, 0.5923], ["C", 0.6692, 0.172, 0.5908], ["C", 0.8328, 0.4988, 0.5927], ["C", 0.0024, 0.833, 0.5931], ["C", 0.0027, 0.3338, 0.5923], ["Si", 0.1659, 0.6664, 0.5509], ["Si", 0.333, 0.9992, 0.5495], ["Si", 0.1659, 0.1663, 0.5493], ["Si", 0.3327, 0.5006, 0.5499], ["Si", 0.5001, 0.8334, 0.5503], ["Si", 0.4998, 0.3337, 0.5491], ["Si", 0.6671, 0.6672, 0.55], ["Si", 0.8332, 0.9997, 0.5504], ["Si", 0.6674, 0.1678, 0.5497], ["Si", 0.8337, 0.4998, 0.5506], ["Si", 0.0006, 0.833, 0.5508], ["Si", 0.0006, 0.3339, 0.5504], ["C", 0.1667, 0.5, 0.5361], ["C", 0.3333, 0.8333, 0.5361], ["C", 0.1667, 1.0, 0.5361], ["C", 0.3333, 0.3333, 0.5361], ["C", 0.5, 0.6667, 0.5361], ["C", 0.5, 0.1667, 0.5361], ["C", 0.6667, 0.5, 0.5361], ["C", 0.8333, 0.8333, 0.5361], ["C", 0.6667, 1.0, 0.5361], ["C", 0.8333, 0.3333, 0.5361], ["C", 0.0, 0.6667, 0.5361], ["C", 0.0, 0.1667, 0.5361], ["Si", 0.1667, 0.5, 0.4942], ["Si", 0.3333, 0.8333, 0.4942], ["Si", 0.1667, 1.0, 0.4942], ["Si", 0.3333, 0.3333, 0.4942], ["Si", 0.5, 0.6667, 0.4942], ["Si", 0.5, 0.1667, 0.4942], ["Si", 0.6667, 0.5, 0.4942], ["Si", 0.8333, 0.8333, 0.4942], ["Si", 0.6667, 1.0, 0.4942], ["Si", 0.8333, 0.3333, 0.4942], ["Si", 0.0, 0.6667, 0.4942], ["Si", 0.0, 0.1667, 0.4942], ["C", 0.1667, 0.6667, 0.4803], ["C", 0.3333, 0.0, 0.4803], ["C", 0.1667, 0.1667, 0.4803], ["C", 0.3333, 0.5, 0.4803], ["C", 0.5, 0.8333, 0.4803], ["C", 0.5, 0.3333, 0.4803], ["C", 0.6667, 0.6667, 0.4803], ["C", 0.8333, 0.0, 0.4803], ["C", 0.6667, 0.1667, 0.4803], ["C", 0.8333, 0.5, 0.4803], ["C", 0.0, 0.8333, 0.4803], ["C", 0.0, 0.3333, 0.4803], ["Si", 0.1667, 0.6667, 0.4386], ["Si", 0.3333, 0.0, 0.4386], ["Si", 0.1667, 0.1667, 0.4386], ["Si", 0.3333, 0.5, 0.4386], ["Si", 0.5, 0.8333, 0.4386], ["Si", 0.5, 0.3333, 0.4386], ["Si", 0.6667, 0.6667, 0.4386], ["Si", 0.8333, 0.0, 0.4386], ["Si", 0.6667, 0.1667, 0.4386], ["Si", 0.8333, 0.5, 0.4386], ["Si", 0.0, 0.8333, 0.4386], ["Si", 0.0, 0.3333, 0.4386], ["C", 1.0, 0.5, 0.4248], ["C", 0.1667, 0.8333, 0.4248], ["C", 0.0, 0.0, 0.4248], ["C", 0.1667, 0.3333, 0.4248], ["C", 0.3333, 0.6667, 0.4248], ["C", 0.3333, 0.1667, 0.4248], ["C", 0.5, 0.5, 0.4248], ["C", 0.6667, 0.8333, 0.4248], ["C", 0.5, 1.0, 0.4248], ["C", 0.6667, 0.3333, 0.4248], ["C", 0.8333, 0.6667, 0.4248], ["C", 0.8333, 0.1667, 0.4248], ["Si", 1.0, 0.5, 0.383], ["Si", 0.1667, 0.8333, 0.383], ["Si", 0.0, 0.0, 0.383], ["Si", 0.1667, 0.3333, 0.383], ["Si", 0.3333, 0.6667, 0.383], ["Si", 0.3333, 0.1667, 0.383], ["Si", 0.5, 0.5, 0.383], ["Si", 0.6667, 0.8333, 0.383], ["Si", 0.5, 1.0, 0.383], ["Si", 0.6667, 0.3333, 0.383], ["Si", 0.8333, 0.6667, 0.383], ["Si", 0.8333, 0.1667, 0.383], ["C", 0.1667, 0.6667, 0.369], ["C", 0.3333, 0.0, 0.369], ["C", 0.1667, 0.1667, 0.369], ["C", 0.3333, 0.5, 0.369], ["C", 0.5, 0.8333, 0.369], ["C", 0.5, 0.3333, 0.369], ["C", 0.6667, 0.6667, 0.369], ["C", 0.8333, 0.0, 0.369], ["C", 0.6667, 0.1667, 0.369], ["C", 0.8333, 0.5, 0.369], ["C", 0.0, 0.8333, 0.369], ["C", 0.0, 0.3333, 0.369], ["H", 0.1667, 0.6667, 0.3454], ["H", 0.3333, 0.0, 0.3454], ["H", 0.1667, 0.1667, 0.3454], ["H", 0.3333, 0.5, 0.3454], ["H", 0.5, 0.8333, 0.3454], ["H", 0.5, 0.3333, 0.3454], ["H", 0.6667, 0.6667, 0.3454], ["H", 0.8333, 0.0, 0.3454], ["H", 0.6667, 0.1667, 0.3454], ["H", 0.8333, 0.5, 0.3454], ["H", 0.0, 0.8333, 0.3454], ["H", 0.0, 0.3333, 0.3454], ["Si", 0.9943, 0.5029, 0.9989], ["Si", 0.1642, 0.8375, 0.0021], ["Si", 0.0007, 0.001, 0.9991], ["Si", 0.1712, 0.3371, 0.0009], ["Si", 0.3309, 0.6753, 0.9974], ["Si", 0.3339, 0.1685, 0.0061], ["Si", 0.5018, 0.507, 0.9983], ["Si", 0.6693, 0.8435, 0.9964], ["Si", 0.5056, 0.0051, 0.9997], ["Si", 0.6604, 0.333, 0.0002], ["Si", 0.8353, 0.671, 0.9999], ["Si", 0.8351, 0.171, 0.9982], ["C", 0.1634, 0.6687, 0.0136], ["C", 0.3368, 0.0018, 0.0147], ["C", 0.165, 0.1671, 0.0148], ["C", 0.3352, 0.5081, 0.0128], ["C", 0.5008, 0.8364, 0.0128], ["C", 0.4985, 0.3388, 0.0151], ["C", 0.6683, 0.6741, 0.012], ["C", 0.8356, 0.0049, 0.0127], ["C", 0.669, 0.1703, 0.0137], ["C", 0.8289, 0.5008, 0.0139], ["C", 0.9992, 0.8368, 0.0151], ["C", 0.0015, 0.3373, 0.0128], ["Si", 0.1659, 0.6662, 0.0553], ["Si", 0.3344, 0.0001, 0.0564], ["Si", 0.166, 0.1665, 0.0564], ["Si", 0.3341, 0.5025, 0.0549], ["Si", 0.5004, 0.8333, 0.0548], ["Si", 0.5, 0.3347, 0.0563], ["Si", 0.6668, 0.6686, 0.0545], ["Si", 0.8332, 0.0004, 0.0547], ["Si", 0.6676, 0.167, 0.0554], ["Si", 0.8327, 0.5001, 0.0554], ["Si", 0.9992, 0.8336, 0.056], ["Si", 0.9998, 0.3339, 0.055], ["C", 0.1667, 0.5, 0.0694], ["C", 0.3333, 0.8333, 0.0694], ["C", 0.1667, 1.0, 0.0694], ["C", 0.3333, 0.3333, 0.0694], ["C", 0.5, 0.6667, 0.0694], ["C", 0.5, 0.1667, 0.0694], ["C", 0.6667, 0.5, 0.0694], ["C", 0.8333, 0.8333, 0.0694], ["C", 0.6667, 1.0, 0.0694], ["C", 0.8333, 0.3333, 0.0694], ["C", 0.0, 0.6667, 0.0694], ["C", 0.0, 0.1667, 0.0694], ["Si", 0.1667, 0.5, 0.1113], ["Si", 0.3333, 0.8333, 0.1113], ["Si", 0.1667, 1.0, 0.1113], ["Si", 0.3333, 0.3333, 0.1113], ["Si", 0.5, 0.6667, 0.1113], ["Si", 0.5, 0.1667, 0.1113], ["Si", 0.6667, 0.5, 0.1113], ["Si", 0.8333, 0.8333, 0.1113], ["Si", 0.6667, 1.0, 0.1113], ["Si", 0.8333, 0.3333, 0.1113], ["Si", 0.0, 0.6667, 0.1113], ["Si", 0.0, 0.1667, 0.1113], ["C", 0.1667, 0.6667, 0.1252], ["C", 0.3333, 0.0, 0.1252], ["C", 0.1667, 0.1667, 0.1252], ["C", 0.3333, 0.5, 0.1252], ["C", 0.5, 0.8333, 0.1252], ["C", 0.5, 0.3333, 0.1252], ["C", 0.6667, 0.6667, 0.1252], ["C", 0.8333, 0.0, 0.1252], ["C", 0.6667, 0.1667, 0.1252], ["C", 0.8333, 0.5, 0.1252], ["C", 0.0, 0.8333, 0.1252], ["C", 0.0, 0.3333, 0.1252], ["Si", 0.1667, 0.6667, 0.1669], ["Si", 0.3333, 0.0, 0.1669], ["Si", 0.1667, 0.1667, 0.1669], ["Si", 0.3333, 0.5, 0.1669], ["Si", 0.5, 0.8333, 0.1669], ["Si", 0.5, 0.3333, 0.1669], ["Si", 0.6667, 0.6667, 0.1669], ["Si", 0.8333, 0.0, 0.1669], ["Si", 0.6667, 0.1667, 0.1669], ["Si", 0.8333, 0.5, 0.1669], ["Si", 0.0, 0.8333, 0.1669], ["Si", 0.0, 0.3333, 0.1669], ["C", 1.0, 0.5, 0.1807], ["C", 0.1667, 0.8333, 0.1807], ["C", 0.0, 0.0, 0.1807], ["C", 0.1667, 0.3333, 0.1807], ["C", 0.3333, 0.6667, 0.1807], ["C", 0.3333, 0.1667, 0.1807], ["C", 0.5, 0.5, 0.1807], ["C", 0.6667, 0.8333, 0.1807], ["C", 0.5, 1.0, 0.1807], ["C", 0.6667, 0.3333, 0.1807], ["C", 0.8333, 0.6667, 0.1807], ["C", 0.8333, 0.1667, 0.1807], ["Si", 1.0, 0.5, 0.2225], ["Si", 0.1667, 0.8333, 0.2225], ["Si", 0.0, 0.0, 0.2225], ["Si", 0.1667, 0.3333, 0.2225], ["Si", 0.3333, 0.6667, 0.2225], ["Si", 0.3333, 0.1667, 0.2225], ["Si", 0.5, 0.5, 0.2225], ["Si", 0.6667, 0.8333, 0.2225], ["Si", 0.5, 1.0, 0.2225], ["Si", 0.6667, 0.3333, 0.2225], ["Si", 0.8333, 0.6667, 0.2225], ["Si", 0.8333, 0.1667, 0.2225], ["C", 0.1667, 0.6667, 0.2365], ["C", 0.3333, 0.0, 0.2365], ["C", 0.1667, 0.1667, 0.2365], ["C", 0.3333, 0.5, 0.2365], ["C", 0.5, 0.8333, 0.2365], ["C", 0.5, 0.3333, 0.2365], ["C", 0.6667, 0.6667, 0.2365], ["C", 0.8333, 0.0, 0.2365], ["C", 0.6667, 0.1667, 0.2365], ["C", 0.8333, 0.5, 0.2365], ["C", 0.0, 0.8333, 0.2365], ["C", 0.0, 0.3333, 0.2365], ["H", 0.1667, 0.6667, 0.2601], ["H", 0.3333, 0.0, 0.2601], ["H", 0.1667, 0.1667, 0.2601], ["H", 0.3333, 0.5, 0.2601], ["H", 0.5, 0.8333, 0.2601], ["H", 0.5, 0.3333, 0.2601], ["H", 0.6667, 0.6667, 0.2601], ["H", 0.8333, 0.0, 0.2601], ["H", 0.6667, 0.1667, 0.2601], ["H", 0.8333, 0.5, 0.2601], ["H", 0.0, 0.8333, 0.2601], ["H", 0.0, 0.3333, 0.2601], ["O", 0.2741, 0.3292, 0.7077], ["O", 0.9561, 0.4559, 0.8931], ["Hf", 0.2864, 0.2297, 0.802], ["La", 0.3891, 0.883, 0.6756], ["O", 0.7988, 0.847, 0.7896], ["Hf", 0.5164, 0.8367, 0.8646], ["O", 0.1832, 0.3243, 0.9655], ["O", 0.5985, 0.6608, 0.8579], ["O", 0.1356, 0.7676, 0.9146], ["O", 0.908, 0.4248, 0.8003], ["O", 0.9723, 0.2829, 0.6981], ["O", 0.7495, 0.3221, 0.7318], ["O", 0.5302, 0.8281, 0.8175], ["O", 0.8284, 0.1696, 0.6412], ["La", 0.9298, 0.5431, 0.7541], ["O", 0.9764, 0.4967, 0.9631], ["O", 0.6696, 0.8214, 0.6428], ["O", 0.633, 0.3314, 0.6413], ["O", 0.3751, 0.4082, 0.7699], ["O", 0.691, 0.8799, 0.8945], ["La", 0.3221, 0.7093, 0.7523], ["Hf", 0.3312, 0.8738, 0.9372], ["O", 0.3303, 0.0593, 0.9205], ["Hf", 0.8046, 0.8489, 0.7435], ["La", 0.3552, 0.2771, 0.9402], ["O", 0.8363, 0.6836, 0.9088], ["O", 0.3507, 0.8913, 0.8551], ["O", 0.7422, 0.7884, 0.7], ["Hf", 0.8193, 0.2585, 0.874], ["O", 0.3805, 0.6194, 0.7094], ["La", 0.0532, 0.3737, 0.9324], ["O", 0.4847, 0.915, 0.9069], ["O", 0.4963, 0.5044, 0.6406], ["O", 0.507, 0.0067, 0.9635], ["O", 0.8235, 0.6593, 0.6427], ["La", 0.4696, 0.1351, 0.8782], ["La", 0.5835, 0.6291, 0.8024], ["O", 0.9921, 0.483, 0.6441], ["O", 0.9917, 0.0123, 0.722], ["O", 0.674, 0.2019, 0.9095], ["La", 0.7711, 0.3, 0.6765], ["O", 0.6511, 0.0654, 0.8538], ["Hf", 0.8128, 0.7948, 0.8758], ["Hf", 0.6949, 0.346, 0.8105], ["O", 0.5859, 0.6854, 0.7518], ["O", 0.0841, 0.2183, 0.7945], ["La", 0.0139, 0.8609, 0.8074], ["O", 0.1191, 0.4757, 0.7598], ["Hf", 0.4527, 0.498, 0.7276], ["La", 0.7908, 0.0499, 0.81], ["O", 0.3367, 0.6335, 0.8727], ["O", 0.1835, 0.748, 0.7944], ["La", 0.3977, 0.9747, 0.8052], ["La", 0.7578, 0.4596, 0.9274], ["Hf", 0.4062, 0.4837, 0.8746], ["O", 0.7186, 0.5203, 0.7901], ["La", 0.079, 0.1453, 0.8693], ["O", 0.013, 0.9958, 0.9632], ["Hf", 0.6663, 0.6505, 0.666], ["O", 0.6765, 0.8734, 0.9608], ["O", 0.855, 0.6803, 0.9641], ["O", 0.1684, 0.8579, 0.9664], ["O", 0.5011, 0.3802, 0.8961], ["O", 0.1884, 0.3266, 0.6417], ["O", 0.1647, 0.7225, 0.7212], ["O", 0.1981, 0.848, 0.6435], ["O", 0.6519, 0.1566, 0.7887], ["O", 0.935, 0.7267, 0.8497], ["Hf", 0.0028, 0.8379, 0.9355], ["O", 0.9397, 0.7713, 0.752], ["O", 0.1982, 0.0719, 0.8344], ["O", 0.6306, 0.3211, 0.9652], ["O", 0.9977, 0.9498, 0.8998], ["O", 0.3506, 0.0738, 0.6935], ["O", 0.2356, 0.352, 0.9014], ["O", 0.4728, 0.237, 0.8151], ["O", 0.3193, 0.6981, 0.9618], ["O", 0.5014, 0.4943, 0.963], ["O", 0.5162, 0.0257, 0.64], ["O", 0.575, 0.4785, 0.6963], ["La", 0.8674, 0.0301, 0.6762], ["La", 0.0706, 0.2448, 0.7412], ["O", 0.711, 0.3493, 0.854], ["O", 0.893, 0.1606, 0.9042], ["O", 0.8875, 0.9531, 0.8439], ["La", 0.3731, 0.259, 0.6665], ["Hf", 0.6501, 0.1103, 0.7414], ["Hf", 0.6968, 0.0206, 0.9285], ["O", 0.0119, 0.0108, 0.6422], ["O", 0.9637, 0.2632, 0.8443], ["O", 0.4392, 0.9633, 0.75], ["O", 0.2297, 0.0586, 0.7755], ["La", 0.1114, 0.6854, 0.8693], ["O", 0.3204, 0.3919, 0.8362], ["O", 0.3349, 0.6705, 0.6427], ["O", 0.7889, 0.041, 0.7527], ["La", 0.1202, 0.4438, 0.8111], ["La", 0.1779, 0.9477, 0.7288], ["La", 0.1768, 0.4818, 0.6757], ["O", 0.8339, 0.1732, 0.9619], ["O", 0.6468, 0.0599, 0.6987]]}, "structure_after_r2scan": {"lattice_angstrom": [[9.228, 5.328, 0.0], [-9.228, 5.328, 0.0], [0.0, 0.0, 45.259]], "sites_fractional": [["Si", 0.9985, 0.4956, 0.6082], ["Si", 0.1694, 0.8322, 0.6084], ["Si", 0.0007, 0.9968, 0.6068], ["Si", 0.17, 0.3321, 0.606], ["Si", 0.3321, 0.6671, 0.6067], ["Si", 0.3316, 0.1624, 0.595], ["Si", 0.4966, 0.5018, 0.6043], ["Si", 0.6664, 0.8309, 0.6064], ["Si", 0.5064, 0.0053, 0.6048], ["Si", 0.6621, 0.3311, 0.6059], ["Si", 0.834, 0.6639, 0.6064], ["Si", 0.8334, 0.1661, 0.6057], ["C", 0.1643, 0.6643, 0.5929], ["C", 0.3344, 0.9973, 0.5909], ["C", 0.1649, 0.1639, 0.591], ["C", 0.332, 0.5008, 0.5914], ["C", 0.5007, 0.8335, 0.5924], ["C", 0.4974, 0.3337, 0.5909], ["C", 0.6673, 0.6653, 0.5916], ["C", 0.8334, 0.998, 0.5924], ["C", 0.6696, 0.1701, 0.5908], ["C", 0.8323, 0.4972, 0.5928], ["C", 0.0014, 0.8312, 0.5931], ["C", 0.0024, 0.3319, 0.5925], ["Si", 0.1653, 0.6655, 0.551], ["Si", 0.333, 0.9981, 0.5489], ["Si", 0.1651, 0.1661, 0.5488], ["Si", 0.3326, 0.5009, 0.55], ["Si", 0.5005, 0.8332, 0.5505], ["Si", 0.5005, 0.3342, 0.5486], ["Si", 0.6669, 0.6671, 0.5501], ["Si", 0.8328, 0.9989, 0.5506], ["Si", 0.6681, 0.1676, 0.5498], ["Si", 0.834, 0.4994, 0.5507], ["Si", 0.9998, 0.832, 0.5509], ["Si", 0.0007, 0.3339, 0.5507], ["C", 0.1667, 0.5, 0.5361], ["C", 0.3333, 0.8333, 0.5361], ["C", 0.1667, 1.0, 0.5361], ["C", 0.3333, 0.3333, 0.5361], ["C", 0.5, 0.6667, 0.5361], ["C", 0.5, 0.1667, 0.5361], ["C", 0.6667, 0.5, 0.5361], ["C", 0.8333, 0.8333, 0.5361], ["C", 0.6667, 1.0, 0.5361], ["C", 0.8333, 0.3333, 0.5361], ["C", 0.0, 0.6667, 0.5361], ["C", 0.0, 0.1667, 0.5361], ["Si", 0.1667, 0.5, 0.4942], ["Si", 0.3333, 0.8333, 0.4942], ["Si", 0.1667, 1.0, 0.4942], ["Si", 0.3333, 0.3333, 0.4942], ["Si", 0.5, 0.6667, 0.4942], ["Si", 0.5, 0.1667, 0.4942], ["Si", 0.6667, 0.5, 0.4942], ["Si", 0.8333, 0.8333, 0.4942], ["Si", 0.6667, 1.0, 0.4942], ["Si", 0.8333, 0.3333, 0.4942], ["Si", 0.0, 0.6667, 0.4942], ["Si", 0.0, 0.1667, 0.4942], ["C", 0.1667, 0.6667, 0.4803], ["C", 0.3333, 0.0, 0.4803], ["C", 0.1667, 0.1667, 0.4803], ["C", 0.3333, 0.5, 0.4803], ["C", 0.5, 0.8333, 0.4803], ["C", 0.5, 0.3333, 0.4803], ["C", 0.6667, 0.6667, 0.4803], ["C", 0.8333, 0.0, 0.4803], ["C", 0.6667, 0.1667, 0.4803], ["C", 0.8333, 0.5, 0.4803], ["C", 0.0, 0.8333, 0.4803], ["C", 0.0, 0.3333, 0.4803], ["Si", 0.1667, 0.6667, 0.4386], ["Si", 0.3333, 0.0, 0.4386], ["Si", 0.1667, 0.1667, 0.4386], ["Si", 0.3333, 0.5, 0.4386], ["Si", 0.5, 0.8333, 0.4386], ["Si", 0.5, 0.3333, 0.4386], ["Si", 0.6667, 0.6667, 0.4386], ["Si", 0.8333, 0.0, 0.4386], ["Si", 0.6667, 0.1667, 0.4386], ["Si", 0.8333, 0.5, 0.4386], ["Si", 0.0, 0.8333, 0.4386], ["Si", 0.0, 0.3333, 0.4386], ["C", 1.0, 0.5, 0.4248], ["C", 0.1667, 0.8333, 0.4248], ["C", 0.0, 0.0, 0.4248], ["C", 0.1667, 0.3333, 0.4248], ["C", 0.3333, 0.6667, 0.4248], ["C", 0.3333, 0.1667, 0.4248], ["C", 0.5, 0.5, 0.4248], ["C", 0.6667, 0.8333, 0.4248], ["C", 0.5, 1.0, 0.4248], ["C", 0.6667, 0.3333, 0.4248], ["C", 0.8333, 0.6667, 0.4248], ["C", 0.8333, 0.1667, 0.4248], ["Si", 1.0, 0.5, 0.383], ["Si", 0.1667, 0.8333, 0.383], ["Si", 0.0, 0.0, 0.383], ["Si", 0.1667, 0.3333, 0.383], ["Si", 0.3333, 0.6667, 0.383], ["Si", 0.3333, 0.1667, 0.383], ["Si", 0.5, 0.5, 0.383], ["Si", 0.6667, 0.8333, 0.383], ["Si", 0.5, 1.0, 0.383], ["Si", 0.6667, 0.3333, 0.383], ["Si", 0.8333, 0.6667, 0.383], ["Si", 0.8333, 0.1667, 0.383], ["C", 0.1667, 0.6667, 0.369], ["C", 0.3333, 0.0, 0.369], ["C", 0.1667, 0.1667, 0.369], ["C", 0.3333, 0.5, 0.369], ["C", 0.5, 0.8333, 0.369], ["C", 0.5, 0.3333, 0.369], ["C", 0.6667, 0.6667, 0.369], ["C", 0.8333, 0.0, 0.369], ["C", 0.6667, 0.1667, 0.369], ["C", 0.8333, 0.5, 0.369], ["C", 0.0, 0.8333, 0.369], ["C", 0.0, 0.3333, 0.369], ["H", 0.1667, 0.6667, 0.3454], ["H", 0.3333, 0.0, 0.3454], ["H", 0.1667, 0.1667, 0.3454], ["H", 0.3333, 0.5, 0.3454], ["H", 0.5, 0.8333, 0.3454], ["H", 0.5, 0.3333, 0.3454], ["H", 0.6667, 0.6667, 0.3454], ["H", 0.8333, 0.0, 0.3454], ["H", 0.6667, 0.1667, 0.3454], ["H", 0.8333, 0.5, 0.3454], ["H", 0.0, 0.8333, 0.3454], ["H", 0.0, 0.3333, 0.3454], ["Si", 0.9942, 0.4987, 0.9986], ["Si", 0.1631, 0.8341, 0.002], ["Si", 0.9989, 0.996, 0.9988], ["Si", 0.1725, 0.3349, 0.0009], ["Si", 0.3304, 0.6722, 0.9976], ["Si", 0.3329, 0.1656, 0.0104], ["Si", 0.501, 0.5062, 0.9983], ["Si", 0.6681, 0.8392, 0.9969], ["Si", 0.5058, 0.0022, 0.9998], ["Si", 0.6595, 0.3291, 0.0], ["Si", 0.8345, 0.6668, 0.9999], ["Si", 0.8345, 0.1669, 0.9981], ["C", 0.1626, 0.666, 0.0134], ["C", 0.3362, 0.9995, 0.0146], ["C", 0.1643, 0.1637, 0.0147], ["C", 0.3348, 0.506, 0.013], ["C", 0.5002, 0.8338, 0.0131], ["C", 0.4976, 0.336, 0.0148], ["C", 0.6681, 0.671, 0.0122], ["C", 0.8351, 0.0017, 0.0127], ["C", 0.6689, 0.1678, 0.0136], ["C", 0.8282, 0.497, 0.0136], ["C", 0.9984, 0.8334, 0.015], ["C", 0.0018, 0.334, 0.0126], ["Si", 0.1653, 0.6654, 0.0551], ["Si", 0.3342, 0.999, 0.0569], ["Si", 0.165, 0.1657, 0.0568], ["Si", 0.334, 0.5026, 0.0549], ["Si", 0.5006, 0.8329, 0.0548], ["Si", 0.5003, 0.3349, 0.0567], ["Si", 0.6667, 0.6683, 0.0545], ["Si", 0.8331, 0.9996, 0.0546], ["Si", 0.668, 0.1666, 0.0552], ["Si", 0.8327, 0.4992, 0.0552], ["Si", 0.9986, 0.8326, 0.0559], ["Si", 0.0, 0.3337, 0.0548], ["C", 0.1667, 0.5, 0.0694], ["C", 0.3333, 0.8333, 0.0694], ["C", 0.1667, 1.0, 0.0694], ["C", 0.3333, 0.3333, 0.0694], ["C", 0.5, 0.6667, 0.0694], ["C", 0.5, 0.1667, 0.0694], ["C", 0.6667, 0.5, 0.0694], ["C", 0.8333, 0.8333, 0.0694], ["C", 0.6667, 1.0, 0.0694], ["C", 0.8333, 0.3333, 0.0694], ["C", 0.0, 0.6667, 0.0694], ["C", 0.0, 0.1667, 0.0694], ["Si", 0.1667, 0.5, 0.1113], ["Si", 0.3333, 0.8333, 0.1113], ["Si", 0.1667, 1.0, 0.1113], ["Si", 0.3333, 0.3333, 0.1113], ["Si", 0.5, 0.6667, 0.1113], ["Si", 0.5, 0.1667, 0.1113], ["Si", 0.6667, 0.5, 0.1113], ["Si", 0.8333, 0.8333, 0.1113], ["Si", 0.6667, 1.0, 0.1113], ["Si", 0.8333, 0.3333, 0.1113], ["Si", 0.0, 0.6667, 0.1113], ["Si", 0.0, 0.1667, 0.1113], ["C", 0.1667, 0.6667, 0.1252], ["C", 0.3333, 0.0, 0.1252], ["C", 0.1667, 0.1667, 0.1252], ["C", 0.3333, 0.5, 0.1252], ["C", 0.5, 0.8333, 0.1252], ["C", 0.5, 0.3333, 0.1252], ["C", 0.6667, 0.6667, 0.1252], ["C", 0.8333, 0.0, 0.1252], ["C", 0.6667, 0.1667, 0.1252], ["C", 0.8333, 0.5, 0.1252], ["C", 0.0, 0.8333, 0.1252], ["C", 0.0, 0.3333, 0.1252], ["Si", 0.1667, 0.6667, 0.1669], ["Si", 0.3333, 0.0, 0.1669], ["Si", 0.1667, 0.1667, 0.1669], ["Si", 0.3333, 0.5, 0.1669], ["Si", 0.5, 0.8333, 0.1669], ["Si", 0.5, 0.3333, 0.1669], ["Si", 0.6667, 0.6667, 0.1669], ["Si", 0.8333, 0.0, 0.1669], ["Si", 0.6667, 0.1667, 0.1669], ["Si", 0.8333, 0.5, 0.1669], ["Si", 0.0, 0.8333, 0.1669], ["Si", 0.0, 0.3333, 0.1669], ["C", 1.0, 0.5, 0.1807], ["C", 0.1667, 0.8333, 0.1807], ["C", 0.0, 0.0, 0.1807], ["C", 0.1667, 0.3333, 0.1807], ["C", 0.3333, 0.6667, 0.1807], ["C", 0.3333, 0.1667, 0.1807], ["C", 0.5, 0.5, 0.1807], ["C", 0.6667, 0.8333, 0.1807], ["C", 0.5, 1.0, 0.1807], ["C", 0.6667, 0.3333, 0.1807], ["C", 0.8333, 0.6667, 0.1807], ["C", 0.8333, 0.1667, 0.1807], ["Si", 1.0, 0.5, 0.2225], ["Si", 0.1667, 0.8333, 0.2225], ["Si", 0.0, 0.0, 0.2225], ["Si", 0.1667, 0.3333, 0.2225], ["Si", 0.3333, 0.6667, 0.2225], ["Si", 0.3333, 0.1667, 0.2225], ["Si", 0.5, 0.5, 0.2225], ["Si", 0.6667, 0.8333, 0.2225], ["Si", 0.5, 1.0, 0.2225], ["Si", 0.6667, 0.3333, 0.2225], ["Si", 0.8333, 0.6667, 0.2225], ["Si", 0.8333, 0.1667, 0.2225], ["C", 0.1667, 0.6667, 0.2365], ["C", 0.3333, 0.0, 0.2365], ["C", 0.1667, 0.1667, 0.2365], ["C", 0.3333, 0.5, 0.2365], ["C", 0.5, 0.8333, 0.2365], ["C", 0.5, 0.3333, 0.2365], ["C", 0.6667, 0.6667, 0.2365], ["C", 0.8333, 0.0, 0.2365], ["C", 0.6667, 0.1667, 0.2365], ["C", 0.8333, 0.5, 0.2365], ["C", 0.0, 0.8333, 0.2365], ["C", 0.0, 0.3333, 0.2365], ["H", 0.1667, 0.6667, 0.2601], ["H", 0.3333, 0.0, 0.2601], ["H", 0.1667, 0.1667, 0.2601], ["H", 0.3333, 0.5, 0.2601], ["H", 0.5, 0.8333, 0.2601], ["H", 0.5, 0.3333, 0.2601], ["H", 0.6667, 0.6667, 0.2601], ["H", 0.8333, 0.0, 0.2601], ["H", 0.6667, 0.1667, 0.2601], ["H", 0.8333, 0.5, 0.2601], ["H", 0.0, 0.8333, 0.2601], ["H", 0.0, 0.3333, 0.2601], ["O", 0.2787, 0.3128, 0.708], ["O", 0.9587, 0.4396, 0.8932], ["Hf", 0.292, 0.2133, 0.802], ["La", 0.3922, 0.8782, 0.675], ["O", 0.8029, 0.8333, 0.7888], ["Hf", 0.5182, 0.8221, 0.8641], ["O", 0.1887, 0.3172, 0.9658], ["O", 0.6004, 0.6455, 0.8578], ["O", 0.1363, 0.7574, 0.9152], ["O", 0.9056, 0.3865, 0.7983], ["O", 0.9754, 0.2757, 0.6983], ["O", 0.7508, 0.3099, 0.7321], ["O", 0.5313, 0.8095, 0.8172], ["O", 0.8269, 0.1646, 0.6414], ["La", 0.9386, 0.5287, 0.7551], ["O", 0.9766, 0.4868, 0.9627], ["O", 0.6685, 0.8167, 0.6429], ["O", 0.632, 0.3271, 0.6412], ["O", 0.3858, 0.3901, 0.7702], ["O", 0.6889, 0.863, 0.8945], ["La", 0.3312, 0.6953, 0.7506], ["Hf", 0.333, 0.8668, 0.9374], ["O", 0.332, 0.0528, 0.92], ["Hf", 0.8084, 0.8347, 0.743], ["La", 0.3667, 0.2757, 0.9399], ["O", 0.8372, 0.6691, 0.9088], ["O", 0.3532, 0.8762, 0.8545], ["O", 0.7408, 0.7806, 0.6997], ["Hf", 0.8218, 0.2414, 0.874], ["O", 0.3883, 0.6021, 0.7084], ["La", 0.052, 0.3555, 0.9329], ["O", 0.4845, 0.9033, 0.9067], ["O", 0.4939, 0.4987, 0.6406], ["O", 0.5042, 0.0014, 0.9637], ["O", 0.8222, 0.657, 0.6428], ["La", 0.4714, 0.122, 0.8773], ["La", 0.5888, 0.6122, 0.8023], ["O", 0.9909, 0.4789, 0.6443], ["O", 0.9962, 0.9976, 0.7218], ["O", 0.6762, 0.1896, 0.9091], ["La", 0.7697, 0.2943, 0.6766], ["O", 0.6548, 0.05, 0.8534], ["Hf", 0.8135, 0.7795, 0.8757], ["Hf", 0.6978, 0.3266, 0.81], ["O", 0.5887, 0.6688, 0.7515], ["O", 0.09, 0.2028, 0.7944], ["La", 0.0161, 0.846, 0.8075], ["O", 0.1326, 0.4641, 0.7599], ["Hf", 0.458, 0.4801, 0.7277], ["La", 0.7966, 0.0378, 0.8095], ["O", 0.3368, 0.6174, 0.8719], ["O", 0.1778, 0.7287, 0.7927], ["La", 0.399, 0.9552, 0.8043], ["La", 0.7661, 0.4481, 0.9276], ["Hf", 0.4085, 0.471, 0.8744], ["O", 0.7303, 0.507, 0.7912], ["La", 0.0831, 0.1296, 0.8696], ["O", 0.0122, 0.989, 0.9631], ["Hf", 0.6627, 0.6425, 0.666], ["O", 0.6738, 0.8641, 0.9611], ["O", 0.8551, 0.6725, 0.9642], ["O", 0.1721, 0.8573, 0.9664], ["O", 0.5045, 0.3689, 0.8962], ["O", 0.1898, 0.3238, 0.6416], ["O", 0.1722, 0.7032, 0.7184], ["O", 0.2, 0.8502, 0.6431], ["O", 0.648, 0.1337, 0.788], ["O", 0.9367, 0.7109, 0.8498], ["Hf", 0.0027, 0.8279, 0.9359], ["O", 0.9406, 0.7522, 0.7506], ["O", 0.2026, 0.0568, 0.8349], ["O", 0.6232, 0.3143, 0.9651], ["O", 0.995, 0.9351, 0.9001], ["O", 0.3481, 0.0651, 0.6928], ["O", 0.2382, 0.3384, 0.9016], ["O", 0.4766, 0.2167, 0.8153], ["O", 0.3198, 0.6922, 0.962], ["O", 0.5008, 0.493, 0.9631], ["O", 0.5155, 0.0259, 0.6399], ["O", 0.579, 0.4662, 0.6957], ["La", 0.8658, 0.0223, 0.6763], ["La", 0.0732, 0.2298, 0.7412], ["O", 0.7177, 0.3341, 0.8531], ["O", 0.8929, 0.1434, 0.9044], ["O", 0.8883, 0.9366, 0.8438], ["La", 0.3683, 0.249, 0.6667], ["Hf", 0.6533, 0.0979, 0.7411], ["Hf", 0.6961, 0.0069, 0.9283], ["O", 0.0151, 0.0105, 0.6422], ["O", 0.9691, 0.2481, 0.8449], ["O", 0.4407, 0.9476, 0.7481], ["O", 0.2341, 0.0411, 0.7757], ["La", 0.1138, 0.673, 0.8702], ["O", 0.3275, 0.3772, 0.836], ["O", 0.3328, 0.6664, 0.6427], ["O", 0.7919, 0.0275, 0.7515], ["La", 0.1267, 0.4288, 0.8115], ["La", 0.1797, 0.929, 0.7291], ["La", 0.176, 0.4772, 0.6761], ["O", 0.833, 0.166, 0.9618], ["O", 0.6492, 0.0519, 0.6979]]}, "definitions": "The barrier for holes is the channel's valence edge less the insulator's, and that for electrons is the insulator's conduction edge less the channel's. By our own rule, the glass's valence edge passes over one filled level for every 20 anions, which in oxides usually puts it 0.2 to 0.7 eV under the highest, and with nitrogen can put it further. Its conduction edge passes over up to as many empty levels that are spread over fewer than ten atoms.", "run_times": ["r²SCAN and HSE06 on the channel's crystal (8 atoms): 8 s on 16 vCPUs (Intel Xeon).", "melt, quench and vibrations of the glass with PET-MAD, 6 runs (100 atoms): 1,805 to 3,463 s each on 4 vCPUs (AMD EPYC).", "r²SCAN relaxation of the glass in the DFT code, 6 runs (100 atoms): 272 to 474 s each on 16 vCPUs (AMD EPYC, Intel Xeon).", "levels of the glass in the DFT code, once with HSE06 and twice with dielectric-dependent PBE0, 6 runs (100 atoms): 453 to 999 s each on 16 vCPUs (AMD EPYC, Intel Xeon).", "melt and quench of the insulator on the channel with PET-MAD, 10 runs (269 atoms): 678 to 1,747 s each on 16 vCPUs (AMD EPYC, Intel Xeon).", "r²SCAN relaxation of the stack in the DFT code, 10 runs (365 atoms): 218 to 701 s each on 16 vCPUs (AMD EPYC, Intel Xeon)."]}